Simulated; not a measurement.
{"formula": "Li2PbPuBr8", "space_group": "P-1", "property": "relaxed structure and formation energy", "method": {"name": "r²SCAN+U (U = 1 eV on Pu)", "program": "dft", "known_error": "On 18 oxides and halides of Np and Pu in our tests, each left out of the fit of its elements' energies, it missed measured formation enthalpies by 0.04 eV per atom on average, but, partly against estimated enthalpies, it put some halides 0.05 to 0.27 too low."}, "notes": ["A learned potential took the relaxation's first steps, and DFT finished it. No distortion of lower symmetry was looked for, except any that an order of spins or orbitals brings, so the crystal may be unstable against one.", "The values with spin–orbit coupling rest on a further run, with no atom moved and the spins started along c. All the others leave it out. Without spin–orbit coupling, the formation energy of a compound of Pb or Bi is probably too low.", "The hull is built from a list of measured and predicted phases of these elements, in the same method. Most of those were relaxed by a learned potential and then loosely by DFT, which in a few left the potential's cell as it was.", "The energies of the metals with a U, and of O₂, F₂ and Cl₂, each have a shift that is fitted to measured formation enthalpies.", "The density takes Pu's mass number as 244.", "A label such as Br1 counts that element's sites, in the structure's order.", "The formation energy is relative to bcc Li, fcc Pb, Pu's fitted energy and solid Br₂.", "Our list of phases has no other structure of this formula, so none was compared.", "The moments on plutonium are the spins alone, without the orbital moment, which opposes the spin and is usually as large or larger. The real moments on plutonium, and their order, may be quite different, or they may vanish. With five 5f electrons plutonium's real moment is about 1 μB at most, and with six it is zero, so a larger spin here doesn't mean a larger real moment.", "Plutonium has no stable isotope, so this crystal is radioactive.", "The formation energy isn't corrected for spin–orbit coupling.", "In our tests on NpO₂ and PuO₂, the gap in r²SCAN+U was 0.9 to 1.4 eV too narrow (against the measured gaps in McCleskey et al., J. Appl. Phys. 113, 013515, 2013).", "r²SCAN+U can choose the wrong magnetic order, or give one to a crystal that really has none."], "caution": "Some of these results are doubtful; see the notes after them.", "values": {"formation_energy_eV_per_atom": -1.484, "energy_above_hull_meV_per_atom": 33, "band_gap_eV": 0.8, "gap_is_direct": false, "least_direct_gap_eV": 0.85, "density_g_per_cm3": 4.64, "volume_Å3_per_atom": 32.96, "magnetic_order": "ferromagnetic", "kind_of_order_is_decided_in_this_method": false, "net_moment_μB_per_formula_unit": 4.0, "band_gap_with_spin_orbit_eV": 0.84, "dimensions_of_bonding": 3, "is_polar": false, "nearest_neighbours_Å": {"Li–Br": 2.5, "Pu–Br": 2.73, "Pb–Br": 2.99}, "neighbours": {"Li": "4 Br at 2.50 to 2.66 Å [LiBr₄ tetrahedron, angles 99 to 126°]", "Pb": "6 Br (2 at 2.99, 2 at 3.05 and 2 at 3.10 Å) [PbBr₆ octahedron, angles 79 to 101°]", "Pu": "6 Br (2 at 2.73, 2 at 2.76 and 2 at 2.83 Å) [PuBr₆ octahedron]", "Br1": "1 Li at 2.66 Å, 1 Pu at 2.83 Å and 1 Pb at 3.10 Å", "Br2": "1 Pu at 2.76 Å and 1 Pb at 3.05 Å", "Br3": "1 Li at 2.54 Å and 1 Pu at 2.73 Å", "Br4": "2 Li at 2.50 and 2.51 Å (81° apart) and 1 Pb at 2.99 Å"}, "shortest_distances_of_other_pairs_Å": {"Li–Li": 3.24}, "lowest_mixture_of_other_formulas": [{"formula": "Li2PuBr6", "space_group": "C2/m", "share_of_atoms": 0.75, "formation_energy_eV_per_atom": -1.666, "structure_is_by_analogy": true}, {"formula": "PbBr2", "space_group": "C2/c", "share_of_atoms": 0.25, "formation_energy_eV_per_atom": -1.07, "structure_is_from": "our own calculations"}], "energy_above_that_mixture_meV_per_atom": 33}, "structure": {"cell": {"a": 6.839, "b": 7.105, "c": 8.719, "alpha": 72.56, "beta": 89.75, "gamma": 78.54}, "sites": [["Li", "2i", 0.4571, 0.3589, 0.1758], ["Pb", "1a", 0, 0, 0], ["Pu", "1b", 0, 0, 0.5], ["Br", "2i", 0.1015, 0.2582, 0.2076], ["Br", "2i", 0.1203, 0.2322, 0.6704], ["Br", "2i", 0.37, 0.7525, 0.5448], ["Br", "2i", 0.408, 0.736, 0.0633]], "relaxed_in": "r²SCAN+U (U = 1 eV on Pu)", "before_relaxation": {"source": "a calculated one from the Alexandria database", "space_group": "P-1", "cell": {"a": 6.998, "b": 7.252, "c": 8.84, "alpha": 72.24, "beta": 89.81, "gamma": 78.33}, "sites": [["Li", "2i", 0.4609, 0.3517, 0.1745], ["Pb", "1a", 0, 0, 0], ["Pu", "1b", 0, 0, 0.5], ["Br", "2i", 0.1162, 0.2404, 0.211], ["Br", "2i", 0.1262, 0.2177, 0.6723], ["Br", "2i", 0.3601, 0.7511, 0.5502], ["Br", "2i", 0.3972, 0.7276, 0.0652]]}}, "notes_on_the_results": {"notes": ["Another state ties with parallel spins, which are shown by convention.", "The lowest orders that were compared lie within 1 meV per magnetic atom of each other, so in this method the crystal would order only below about 10 K, if at all, unless other pairs of spins couple more strongly.", "Through its 4 Br, Li shares an edge with 1 Li, and corners with 3 Pb and 2 Pu. Through its 6 Br, Pb shares edges with 2 Pu, and corners with 6 Li. Through its 6 Br, Pu shares edges with 2 Pb, and corners with 4 Li.", "The PbBr₂ in the mixture lies 8 meV per atom below a measured form, which is in space group Pnma (COD 9009196).", "The magnetic order is undecided, since the lowest states are too close to rank with confidence.", "Occupations of the f shells' natural orbitals, out of 1 for each spin, with U = 1 eV on Pu: Pu, majority 0.99 × 4, 0.26, 0.21, 0.12 and minority 0.12, 0.10, 0.08, 0.03 × 3, 0.00. These 5f orbitals are found without spin–orbit coupling, which would mix them, so the real states are combinations of them.", "The electrons with a U may settle in several states, and this is the lowest that a search found in this cell.", "The band gap is indirect, from the zone-boundary point k = (0.5, 0, −0.5) to the zone-boundary point k = (0, 0.5, 0). Both edges of the gap belong to the majority spin. The least direct gap within one spin lies at the zone-boundary point k = (0.5, 0, −0.5). Here k is in the reciprocal axes of the conventional cell.", "Spin–orbit coupling changes the gap by at most a third, and on average narrows the direct gaps by under a third of the least one, so the bands are taken not to be inverted by it."]}, "run_times": {"relaxation_and_ground_state": ["The learned potential PET-OMat, first guess at the structure, which DFT may not use (12 atoms): 10 s on 4 vCPUs (AMD EPYC).", "r²SCAN+U single point, 4 runs (12 atoms, spin-polarised): from 31 s (18 k-points, light settings) to 6.9 min (24 k-points) on 4 vCPUs (Intel Xeon), summing to 9.2 min.", "r²SCAN+U single point, 17 runs (spin-polarised): from 11 s (12 atoms, 48 k-points, light settings) to 2.7 min (24 atoms, 60 k-points) on 16 vCPUs, summing to 16 min.", "r²SCAN+U search for the lowest filling of the orbitals, 2 runs (12 atoms, 8 k-points, spin-polarised, light settings): 57 s to 2.7 min each on 4 vCPUs (Intel Xeon).", "r²SCAN+U relaxation (12 atoms, 48 k-points, spin-polarised, 8 steps): 6.4 min on 16 vCPUs (Intel Xeon).", "r²SCAN+U single point with band energies, 3 runs (12 atoms, spin-polarised): from 31 s (36 k-points, bands at 15 k-points) to 63 s (120 k-points, bands at 37 k-points) on 16 vCPUs, summing to 2.3 min.", "r²SCAN+U+SOC single point with band energies, 2 runs (12 atoms, 36 k-points): 4.7 min (bands at 15 k-points) and 17 min (with a search for the band edges over many further k-points) on 16 vCPUs (Intel Xeon).", "Together these used 13 vCPU-hours."]}}